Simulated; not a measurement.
{"material": "amorphous Si₃N₄", "defect": "Ag in place of Si", "method": "These results are calculated by density functional theory, in the hybrid HSE06 unless a key names another functional. The film is modelled by 6 periodic cells, with no surface, which were chosen from 32 for a low energy, a wide gap and few dangling bonds. First learned NEP potentials quenched them from the melt at about 20 K/ps and a chosen density, with springs against gas molecules, and the learned PET-MAD-S 1.6 annealed those. r²SCAN then aged each by keeping whichever of over 100 local disturbances lowered it, and r²SCAN+rVV10 relaxed it to zero stress. Plain r²SCAN then relaxed its atoms once more. Each site is a random Si atom of a cell. The film only relaxes about the defect, and isn't melted or annealed with it, so an impurity that was there during growth may be bonded otherwise. Our plane-wave PAW DFT code relaxed each charge at fixed volume and spin, first in r²SCAN (500 eV) from distorted starts and from the neighbouring charges' structures, and then in HSE06 (450 eV) from the best of those, at Γ. Spin–orbit coupling and zero-point motion are left out. Charged cells have Kumagai and Oba's correction, and vertical levels that of Gake et al., both in our own code, with the film's dielectric constants from perturbation theory in r²SCAN, at Γ in one to three of its cells.", "known_error": "In our tests, mostly on vacancies, H and main-group guests in oxides and nitrides, a site's thermodynamic level in HSE06 moved by 0.05 eV in VASP at the same structures (root mean square), by 0.2 in a cell four times as large, and by 0.2 with 60% more starts, which moved a mean of six sites by 0.1. Most hardly moved, and a few by 1 eV or more. Those starts moved HSE06's vertical levels by 0.4 eV, and formation energies in both HSE06 and r²SCAN by 0.2, apart from two sites in Si₃N₄. Where we compared them, HSE06's gaps of such cells lay from about 1.5 eV under measured ones (SiO₂ and AlN) to about 1 over (Nb₂O₅), so whether a level near an edge is in a real film's gap isn't settled.", "check_against_measurements": "We found no measured level of an identified defect in an amorphous nitride. In HSE06, eleven vertical levels in amorphous oxides were 0.9 eV from measured absorption, photoemission and detrapping energies (root mean square), which misses our bar of 0.6, though an absorption also has the attraction that these leave out. The error in a change was 1.2 eV, against 2.1 for predicting none. HSE06's thermodynamic levels in two silicate glasses failed against redox potentials in melts: under 80% of pairs were in order, and changes were worse than predicting none. A melt compensates each charge and these cells don't, and the errors follow the defect's charge, by about 1 eV for each unit.", "definitions": "A level is the Fermi level at which two relaxed charges are equal in energy, whatever barrier lies between them. A vertical level keeps the atoms of its first charge, and has no attraction between electron and hole. Each method's edges are its own highest filled and lowest empty levels of the same cell with nothing added. They can be tail states, and they and the film's own traps can lie on the miscoordinated atoms that a fast quench leaves. U is the level at which a charge gains an electron less that at which it loses one. It is given only at sites where every carrier is on or beside the defect, and the spin on the Ag changes in both steps with no bond between anions made or broken, so its mean needn't be the difference of the mean levels. A carrier counts as spread if under about half of it lies in a sphere of 15 atoms' volume. So small a cell can't hold a shallow, hydrogen-like state. A state with no unpaired electron is spin-restricted. Each method has its own state of each charge, which is the lowest that it found, except that one with a spread carrier has to be 0.7 eV lower to count, and one with a carrier trapped elsewhere 0.5 eV. Charges that weren't tried can be lower, as the film itself can trap further carriers. A bond is any contact within 0.45 Å of the covalent radii's sum that no third atom bridges at over 80°. Formation energies have the Fermi level at the method's own valence edge, and exchange atoms with fcc Ag and Si. They leave out what the glass itself gained, where undoing the defect shows a gain. If the Ag held all the change, its formal valence would be the charge plus 4. An atom's spin or share is that in its Voronoi cell.", "charges_tried": ["0", "−1", "−2", "−3"], "site": "1 of 6", "place_angstrom": [2.42, 4.09, 3.21], "bonds_of_the_Si_that_was_there_in_r2scan": "N at 1.72, N at 1.74, N at 1.78, N at 1.78 Å", "the_host_cells_atoms_by_number_of_bonds_in_r2scan": {"N": {"2": 2, "3": 59, "4": 3}, "Si": {"4": 47, "5": 1}}, "structure_before_relaxing_made_from_the_r2scan_host": {"lattice_angstrom": [[10.575, -0.064, 0.261], [-0.064, 10.598, 0.263], [0.263, 0.264, 11.013]], "positions_angstrom": {"N1": [5.86, 10.84, 11.1], "N2": [1.04, 10.21, 10.11], "N3": [1.37, 6.85, 0.72], "N4": [6.43, 2.37, 1.78], "N5": [6.8, 9.66, 8.43], "N6": [8.39, 6.2, 10.45], "N7": [9.11, 1.7, 3.11], "N8": [3.41, 5.21, 10.64], "N9": [2.42, 2.71, 6.55], "N10": [6.67, 8.37, 11.04], "N11": [2.14, 8.82, 8.37], "N12": [4.31, 4.57, 7.54], "N13": [10.57, 7.93, 3.21], "N14": [2.46, 6.14, 8.75], "N15": [5.8, 4.85, 0.33], "N16": [7.61, 4.13, 3.67], "N17": [10.26, 10.36, 1.89], "N18": [6.0, 1.8, 7.98], "N19": [4.03, 0.7, 6.29], "N20": [7.78, 2.88, 6.27], "N21": [1.61, 2.52, 3.01], "N22": [7.38, 2.46, 10.07], "N23": [0.66, 5.0, 5.82], "N24": [8.38, 9.47, 3.97], "N25": [6.26, 0.21, 5.34], "N26": [8.85, 6.24, 7.53], "N27": [10.48, 2.3, 5.57], "N28": [8.78, 1.52, 8.12], "N29": [8.35, 6.68, 4.36], "N30": [3.2, 0.76, 8.81], "N31": [2.04, 1.33, 0.42], "N32": [7.31, 10.53, 1.84], "N33": [10.16, 8.44, 5.83], "N34": [1.06, 0.19, 6.83], "N35": [1.49, 5.61, 3.24], "N36": [4.04, 6.52, 1.69], "N37": [0.43, 5.0, 10.42], "N38": [5.37, 7.15, 4.33], "N39": [10.44, 2.09, 10.45], "N40": [3.53, 3.65, 1.97], "N41": [6.86, 6.54, 2.11], "N42": [10.54, 3.8, 8.13], "N43": [7.3, 8.27, 6.18], "N44": [0.49, 6.99, 7.58], "N45": [6.46, 5.39, 5.93], "N46": [9.54, 5.72, 2.01], "N47": [3.12, 4.54, 4.73], "N48": [3.68, 8.89, 10.78], "N49": [2.29, 3.32, 9.22], "N50": [8.63, 10.54, 10.34], "N51": [7.07, 4.43, 8.45], "N52": [9.64, 9.11, 8.41], "N53": [4.94, 8.86, 2.1], "N54": [4.69, 2.59, 10.42], "N55": [8.99, 0.14, 5.95], "N56": [4.15, 0.78, 2.23], "N57": [5.3, 2.98, 5.49], "N58": [2.66, 7.0, 5.89], "N59": [3.76, 9.32, 4.57], "N60": [6.28, 6.78, 8.38], "N61": [2.3, 9.06, 2.24], "N62": [4.75, 8.52, 6.75], "N63": [8.3, 3.71, 0.99], "N64": [0.56, 10.64, 4.13], "Si65": [5.8, 1.62, 9.67], "Si66": [0.72, 9.53, 2.73], "Si67": [7.63, 9.87, 5.49], "Si68": [3.72, 9.75, 2.94], "Si69": [4.95, 8.96, 0.35], "Si70": [2.12, 7.3, 7.59], "Si71": [2.7, 9.78, 9.67], "Si72": [0.77, 0.85, 11.01], "Si73": [4.17, 4.9, 0.93], "Si74": [7.39, 2.81, 8.03], "Si75": [10.58, 10.13, 5.98], "Si76": [6.89, 6.89, 5.23], "Si77": [8.92, 1.62, 9.87], "Si78": [9.34, 8.07, 4.35], "Si79": [0.84, 3.38, 6.35], "Si80": [9.26, 5.02, 0.46], "Si81": [5.87, 5.29, 7.54], "Si82": [10.4, 5.42, 7.49], "Si83": [5.35, 7.23, 2.63], "Si84": [7.79, 5.95, 8.82], "Si85": [7.97, 2.89, 2.5], "Si86": [0.63, 3.56, 9.45], "Si87": [6.81, 3.87, 5.22], "Si88": [6.26, 8.34, 7.6], "Si89": [1.91, 5.74, 4.95], "Si90": [9.7, 7.76, 7.34], "Si91": [5.56, 1.5, 6.33], "Si92": [8.32, 10.19, 8.65], "Si93": [6.71, 3.36, 0.37], "Si94": [8.81, 0.06, 2.5], "Si95": [3.34, 4.7, 8.97], "Si96": [7.46, 9.94, 11.36], "Si97": [8.1, 5.7, 3.0], "Si98": [3.16, 2.06, 9.98], "Si99": [0.45, 6.52, 2.19], "Si100": [6.74, 6.39, 0.4], "Si101": [1.89, 6.0, 10.43], "Si102": [9.05, 1.78, 6.37], "Si103": [2.88, 2.01, 1.82], "Si104": [3.81, 3.69, 6.05], "Si105": [0.2, 1.76, 3.68], "Si106": [4.66, 10.0, 5.84], "Si107": [2.61, 1.06, 7.12], "Si108": [0.65, 9.73, 8.48], "Si109": [2.79, 7.73, 1.17], "Si110": [4.08, 7.78, 5.33], "Si111": [5.81, 0.81, 1.54], "Ag112": [2.42, 4.09, 3.21]}}, "gap_in_hse06_ev": 4.44, "gap_in_r2scan_ev": 3.48, "levels": [{"charges": "0/−1", "above_valence_edge_in_hse06_ev": 1.16, "below_conduction_edge_in_hse06_ev": 3.28, "above_valence_edge_in_r2scan_ev": 0.43, "notes_on_hse06": ["Here a carrier lies mainly on the film's atoms beyond the defect's first neighbours at charge 0, in a trap that the film has anyway or that the defect made."]}, {"charges": "−1/−2", "above_valence_edge_in_hse06_ev": 1.49, "below_conduction_edge_in_hse06_ev": 2.94, "above_valence_edge_in_r2scan_ev": 1.19}, {"charges": "−2/−3", "above_valence_edge_in_hse06_ev": 2.67, "below_conduction_edge_in_hse06_ev": 1.77, "above_valence_edge_in_r2scan_ev": 2.14}], "vertical_levels": [{"from_charge": "−1", "to_charge": "0", "above_valence_edge_in_hse06_ev": 0.39, "below_conduction_edge_in_hse06_ev": 4.05}, {"from_charge": "−1", "to_charge": "−2", "above_valence_edge_in_hse06_ev": 2.25, "below_conduction_edge_in_hse06_ev": 2.19}, {"from_charge": "−2", "to_charge": "−1", "above_valence_edge_in_hse06_ev": 1.09, "below_conduction_edge_in_hse06_ev": 3.35}, {"from_charge": "−2", "to_charge": "−3", "above_valence_edge_in_hse06_ev": 3.33, "below_conduction_edge_in_hse06_ev": 1.11}, {"from_charge": "−3", "to_charge": "−2", "above_valence_edge_in_hse06_ev": 2.04, "below_conduction_edge_in_hse06_ev": 2.4}], "u_by_charge_in_hse06_ev": {"−2": 1.18}, "states_in_hse06": [{"charge": "0", "unpaired_electrons": 3, "carriers": "some trapped elsewhere in the film", "lowest_of_the_charges_tried_at_fermi_levels": "below 1.16 eV", "formation_energy_in_r2scan_ev": 8.22, "bonds_of_the_added_Ag": "N at 2.04, N at 2.06, N at 2.19 Å", "atoms_with_most_spin": [{"atom": "N40", "spin": 0.76, "from_the_added_atom_angstrom": 2.2, "bonds": "Si at 1.73, Si at 1.76, Ag at 2.19 Å"}, {"atom": "N47", "spin": 0.72, "from_the_added_atom_angstrom": 2.7, "bonds": "Si at 1.70, Si at 1.72 Å"}, {"atom": "N8", "spin": 0.42, "from_the_added_atom_angstrom": 3.5, "bonds": "Si at 1.69, Si at 1.76, Si at 1.77 Å"}, {"atom": "Ag112", "spin": 0.36}], "other_minima": [{"uncorrected_energy_over_this_in_hse06_ev": 0.01, "unpaired_electrons": 1}, {"uncorrected_energy_over_this_in_hse06_ev": 0.23, "unpaired_electrons": 1}, {"uncorrected_energy_over_this_in_hse06_ev": 0.73, "unpaired_electrons": 3}], "unpaired_electrons_tried_in_either_method": [1, 3], "starts": {"HSE06": 8, "r²SCAN": 19}, "largest_force_ev_per_angstrom": 0.012, "relaxed_positions_of_atoms_that_moved_over_0.15_angstrom": {"N8": [3.32, 5.13, 10.74], "N13": [10.36, 8.07, 3.06], "N14": [2.56, 6.17, 8.89], "N21": [1.56, 2.17, 2.87], "N35": [1.49, 6.16, 3.37], "N40": [3.56, 3.5, 1.78], "N47": [3.35, 4.86, 4.92], "Si99": [0.39, 6.67, 2.21], "Ag112": [1.78, 4.19, 2.86]}}, {"charge": "−1", "unpaired_electrons": 0, "carriers": "on or beside the defect", "lowest_of_the_charges_tried_at_fermi_levels": "above 1.16 eV and below 1.49 eV", "formation_energy_in_r2scan_ev": 8.64, "correction_included_in_hse06_ev": 0.09, "bonds_of_the_added_Ag": "N at 1.99, N at 2.05, N at 2.21, N at 2.23 Å", "other_minima": [{"uncorrected_energy_over_this_in_hse06_ev": -0.26, "unpaired_electrons": 2, "carriers": "some trapped elsewhere in the film"}, {"uncorrected_energy_over_this_in_hse06_ev": 0.1, "unpaired_electrons": 0}], "unpaired_electrons_tried_in_either_method": [0, 2], "starts": {"HSE06": 4, "r²SCAN": 17}, "largest_force_ev_per_angstrom": 0.006, "relaxed_positions_of_atoms_that_moved_over_0.15_angstrom": {"N13": [10.39, 8.07, 3.08], "N21": [1.54, 2.34, 2.81], "N35": [1.29, 6.02, 3.48], "N40": [3.78, 3.39, 1.9], "N47": [3.3, 4.85, 4.85], "N58": [2.64, 7.11, 5.99], "Ag112": [2.37, 4.39, 2.87]}}, {"charge": "−2", "unpaired_electrons": 1, "carriers": "on or beside the defect", "lowest_of_the_charges_tried_at_fermi_levels": "above 1.49 eV and below 2.67 eV", "formation_energy_in_r2scan_ev": 9.83, "correction_included_in_hse06_ev": 0.6, "bonds_of_the_added_Ag": "N at 2.05, N at 2.08, N at 2.22, N at 2.58 Å", "atoms_with_most_spin": [{"atom": "N40", "spin": 0.37, "from_the_added_atom_angstrom": 2.2, "bonds": "Si at 1.70, Si at 1.70, Ag at 2.22 Å"}, {"atom": "Ag112", "spin": 0.3}, {"atom": "N21", "spin": 0.13, "from_the_added_atom_angstrom": 2.1, "bonds": "Si at 1.66, Si at 1.71, Ag at 2.05 Å"}], "unpaired_electrons_tried_in_either_method": [1], "starts": {"HSE06": 2, "r²SCAN": 12}, "largest_force_ev_per_angstrom": 0.015, "relaxed_positions_of_atoms_that_moved_over_0.15_angstrom": {"N13": [10.35, 8.08, 3.03], "N21": [1.56, 2.15, 2.85], "N35": [1.49, 6.18, 3.36], "N40": [3.64, 3.46, 1.86], "N47": [3.29, 4.77, 4.86], "Si99": [0.4, 6.66, 2.2], "Ag112": [1.79, 4.19, 2.85]}}, {"charge": "−3", "unpaired_electrons": 0, "carriers": "on or beside the defect", "lowest_of_the_charges_tried_at_fermi_levels": "above 2.67 eV", "formation_energy_in_r2scan_ev": 11.97, "correction_included_in_hse06_ev": 1.54, "bonds_of_the_added_Ag": "N at 2.12, N at 2.12, N at 2.39 Å", "other_minima": [{"uncorrected_energy_over_this_in_hse06_ev": 1.31, "unpaired_electrons": 2, "carriers": "some trapped elsewhere in the film"}], "unpaired_electrons_tried_in_either_method": [0, 2], "starts": {"HSE06": 2, "r²SCAN": 15}, "largest_force_ev_per_angstrom": 0.018, "relaxed_positions_of_atoms_that_moved_over_0.15_angstrom": {"N13": [10.32, 8.1, 3.01], "N21": [1.56, 2.1, 2.85], "N35": [1.45, 6.24, 3.4], "N40": [3.71, 3.44, 1.83], "N47": [3.3, 4.78, 4.86], "N64": [0.44, 10.55, 4.17], "Si99": [0.39, 6.67, 2.22], "Ag112": [1.66, 4.21, 2.79]}}]}